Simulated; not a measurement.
{"formula": "Sr3Cu2O5", "space_group": "Immm", "property": "electronic permittivity and Born charges", "method": {"name": "HSE06 perturbation theory, with the ions held, on the structure from r²SCAN, in its magnetic order and averaged over that order's domains", "program": "dft", "known_error": "In our tests of HSE06 on 15 magnetic insulators, beside four in which it gave no value or didn't finish, the electronic permittivity was typically 6% from the measured one, and no crystal's mean error was much over 10%, except in two compounds of Eu, whose values were 20 and 51% too high."}, "notes": ["The indices and the reflectance, at normal incidence, hold well below the gap and above the vibrations, and the polarisability is by Clausius and Mossotti's relation. A single permittivity is a mean over directions, and the single index and the reflectance follow from the mean electronic permittivity. The principal indices are listed lowest first, and the birefringence is their spread.", "Tensors have x along a and y in the plane of a and b, and a Born tensor is that of the atom at its site's listed position, with a row for each direction of the field. An element's sites are numbered in the structure's order.", "The structure's stability wasn't tested in HSE06.", "The remaining notes are on the crystal's structure and ground state.", "r²SCAN can choose the wrong magnetic order, or give one to a crystal that really has none."], "caution": "Some of these results are doubtful; see the notes after them.", "values": {"electronic_permittivity": 4.42, "refractive_index": 2.1, "principal_refractive_indices": [1.889, 2.132, 2.27], "birefringence": 0.381, "reflectance_below_the_gap": 0.126, "electronic_polarisability_Å3_per_formula_unit": 17.7, "electronic_permittivity_tensor": [[3.57, 0, 0], [0, 5.15, 0], [0, 0, 4.54]], "born_charges_e": [{"site": "Sr1", "mean": 2.4, "tensor": [[2.94, 0, 0], [0, 2.26, 0], [0, 0, 1.99]]}, {"site": "Sr2", "mean": 2.52, "tensor": [[2.58, 0, 0], [0, 2.29, 0], [0, 0, 2.67]]}, {"site": "Cu", "mean": 1.74, "tensor": [[0.29, 0, 0], [0, 2.67, 0], [0, 0, 2.25]]}, {"site": "O1", "mean": -2.07, "tensor": [[-1.64, 0, 0], [0, -1.81, 0], [0, 0, -2.78]]}, {"site": "O2", "mean": -2.27, "tensor": [[-1.88, 0, 0], [0, -2.03, 0], [0, 0, -2.91]]}, {"site": "O3", "mean": -2.14, "tensor": [[-1.65, 0, 0], [0, -3.16, 0], [0, 0, -1.61]]}]}, "structure": {"cell": {"a": 3.483, "b": 3.918, "c": 20.451}, "sites": [["Sr", "2a", 0, 0, 0], ["Sr", "4i", 0, 0, 0.186], ["Cu", "4i", 0, 0, 0.4043], ["O", "2c", 0.5, 0.5, 0], ["O", "4i", 0, 0, 0.309], ["O", "4j", 0.5, 0, 0.0954]], "relaxed_in": "r²SCAN", "starting_structure": "a calculated one, made by putting other elements into a structure from the Materials Project or the Crystallography Open Database and relaxing it with the learned potential PET-OMat"}, "ground_state": {"method": "r²SCAN", "program": "dft", "energy_above_hull_meV_per_atom": 3, "magnetic_order": "antiferromagnetic"}, "notes_on_the_results": {"notes": ["Where the gap without exact exchange is narrow or closed, as it is here, HSE06's electronic permittivity can be far off.", "The remaining notes are on the crystal's structure and ground state.", "Without a U, the gap in r²SCAN of a compound with moments on an open d shell can be several times too narrow."]}, "run_times": {"this_property": ["HSE06 single point (20 atoms, 40 k-points, spin-polarised): 6.9 min on 16 vCPUs (AMD EPYC).", "HSE06 DFPT permittivity and Born charges with their ground state (20 atoms, 40 k-points, spin-polarised): 50 min on 16 vCPUs (AMD EPYC).", "Together these used 15 vCPU-hours."]}}